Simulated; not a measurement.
{"formula": "Tl3BiCl6", "space_group": "P4_2/m", "property": "Seebeck coefficient against doping and temperature", "of": {"carriers": "electrons"}, "method": {"name": "Boltzmann equation at a constant relaxation time, on r²SCAN's bands with spin–orbit coupling and without rVV10", "program": "The DFT code and BoltzTraP2 26.3.1", "known_error": "In our only tests with gaps over 1 eV in r²SCAN, on three oxides and TiCoSb, whose gaps reach 2.2 eV, it fell short of all 14 measured coefficients, typically by a third. Our checks add no k-points between the lines that a note describes, so a value can occasionally be off by several times what they show, above all where many bands cross near an edge, as in a supercell."}, "notes": ["Each mass is that of one parabolic band with as many electrons and the same conductivity or Seebeck coefficient.", "The values without an axis are for grains of all orientations side by side.", "While one sign of carrier conducts, the coefficient depends on how the relaxation time changes with energy, and not on its length. The second set of values has scattering in proportion to the density of states, which in doped crystals missed measurements by more, nearly always falling short, and sometimes had the wrong sign.", "The highest power factor is sought among the dopings of 10¹⁷ to 10²¹ per cm³ that give the coefficient the carriers' own sign, and leave the Fermi level within 0.5 eV of the gap.", "Doping only moves the Fermi level in the static crystal's bands, which is crude at 10²¹ per cm³. Phonon drag and polarons are left out, and whether the crystal can be so doped or so heated isn't calculated.", "The remaining notes are on the crystal's structure and ground state.", "Without spin–orbit coupling, the gap in r²SCAN+rVV10 of a compound of Pb, Bi or Po can be far wider than the real one, as it is in PbTe and Bi₂Te₃.", "With spin–orbit coupling a gap in r²SCAN+rVV10 is usually too narrow, so it needn't be nearer the real one than the gap without."], "values": {"net_doping_per_cm3": [1e+18, 1e+19, 1e+20, 1e+21], "seebeck_coefficient_microvolt_per_K": {"300 K": [-464, -275, -132, -18], "600 K": [-581, -385, -200, -45], "900 K": [-634, -436, -243, -71]}, "seebeck_coefficient_with_scattering_by_density_of_states_microvolt_per_K": {"300 K": [-380, -189, -50, 21], "600 K": [-493, -298, -125, 7], "900 K": [-559, -362, -175, -14]}, "seebeck_coefficient_by_axis_microvolt_per_K": {"a": {"300 K": [-455, -265, -124, -17], "600 K": [-572, -375, -192, -52], "900 K": [-630, -432, -240, -84]}, "c": {"300 K": [-472, -282, -137, -19], "600 K": [-588, -392, -205, -41], "900 K": [-637, -439, -245, -62]}}, "conductivity_over_relaxation_time_1e18_per_ohm_m_s": {"300 K": [0.04, 0.39, 3.3, 18], "600 K": [0.03, 0.3, 2.8, 16], "900 K": [0.024, 0.24, 2.2, 14]}, "conductivity_over_relaxation_time_by_axis_1e18_per_ohm_m_s": {"a": {"300 K": [0.027, 0.26, 2.1, 9.4], "600 K": [0.019, 0.19, 1.7, 9.1], "900 K": [0.015, 0.15, 1.4, 8.4]}, "c": {"300 K": [0.064, 0.63, 5.7, 34], "600 K": [0.052, 0.52, 4.9, 30], "900 K": [0.042, 0.42, 4.0, 25]}}, "fermi_level_above_the_conduction_band_bottom_eV": {"300 K": [-0.07, -0.01, 0.08, 0.29], "600 K": [-0.21, -0.09, 0.04, 0.27], "900 K": [-0.39, -0.21, -0.02, 0.24]}, "conductivity_mass_in_electron_masses": {"300 K": [0.71, 0.73, 0.85, 1.6], "600 K": [0.92, 0.93, 1.0, 1.8], "900 K": [1.2, 1.2, 1.3, 2.0]}, "seebeck_mass_in_electron_masses": {"300 K": [0.8, 0.83, 1.1, 0.61], "600 K": [0.99, 0.99, 1.0, 0.76], "900 K": [0.99, 0.99, 0.99, 0.81]}, "highest_power_factor_over_relaxation_time_1e10_W_per_m_K2_s": {"300 K": 5.8, "600 K": 12, "900 K": 15}, "doping_at_that_power_factor_per_cm3": {"300 K": 1e+20, "600 K": 2e+20, "900 K": 2e+20}, "seebeck_coefficient_at_that_power_factor_microvolt_per_K": {"300 K": -116, "600 K": -166, "900 K": -178}, "gap_of_these_bands_eV": 2.46}, "structure": {"cell": {"a": 8.875, "c": 7.368}, "sites": [["Tl", "2a", 0, 0, 0], ["Tl", "4j", 0.4166, 0.2327, 0], ["Bi", "2c", 0, 0.5, 0], ["Cl", "4j", 0.2982, 0.5659, 0], ["Cl", "8k", 0.0676, 0.294, 0.2573]], "relaxed_in": "r²SCAN+rVV10", "starting_structure": "a calculated one from the Materials Project"}, "ground_state": {"method": "r²SCAN+rVV10", "program": "dft", "energy_above_hull_meV_per_atom": 11, "magnetic_order": "none"}, "notes_on_the_results": {"notes": ["The bands have a gap of 2.46 eV, against a gap of 3.14 eV without spin–orbit coupling.", "Within 0.3 eV of their bottom, the conduction bands have minima at Γ (one valley).", "The sums count the calculated bands' states within 1.2 eV of the band edges, with BoltzTraP2's limit on the Fermi function's argument (fd._FD_XMAX) set to 60. For the second set, our script finds the mean squared velocity at each energy in bins of 0.005 meV, on up to eight randomly shifted k-meshes.", "BoltzTraP2 interpolated the bands from 339 k-points that symmetry leaves distinct, and misses further points near the edges by about 1 meV. The crystal's lattice planes lie up to 8.9 Å apart, so each k-point near a band edge was put on a line of 12 across the zone, at right angles to those planes. As a check, the sums were repeated with lines of half as many, with other random shifts. That changes the given tables of Seebeck coefficients and conductivities by 1% or less, with a coefficient's size taken as at least 86 μV/K and at most 500."]}, "run_times": {"this_property": ["r²SCAN single point, 2 runs (20 atoms): 13 s (3×3×3 k-mesh) and 20 s (72 k-points) on 4 vCPUs (AMD EPYC).", "r²SCAN single point with band energies (20 atoms, 3×3×3 k-mesh, bands at 31 k-points): 6 s on 16 vCPUs (AMD EPYC).", "r²SCAN single point with band energies (20 atoms, 3×3×3 k-mesh, bands at 9 k-points): 15 s on 4 vCPUs (AMD EPYC).", "r²SCAN+SOC single point with band energies, 3 runs (20 atoms, 3×3×3 k-mesh): from 39 s (bands at 15 k-points) to 2.2 min (bands at 60 k-points) on 16 vCPUs, summing to 4.6 min.", "r²SCAN+SOC single point with band energies (20 atoms, 3×3×3 k-mesh, bands at 203 k-points): 12 min on 16 vCPUs (Intel Xeon).", "BoltzTraP2, band interpolation and Boltzmann transport, 2 runs (20 atoms, 12 bands): 17 s (339 irreducible k-points) and 17 s (238 irreducible k-points) on 4 vCPUs (AMD EPYC).", "BoltzTraP2, band interpolation and search for valleys (20 atoms, 12 bands, 142 irreducible k-points): 2 s on 4 vCPUs (AMD EPYC).", "Together these used 4.5 vCPU-hours."]}}